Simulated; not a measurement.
{"formula": "HfRuP", "space_group": "P-62m", "property": "surface energy and work function", "of": {"face": "(0 0 0 1)", "terminations": ["Hf3P, with Ru3P2 at 1.89 Å beneath it as cut", "Ru3P2, with Hf3P at 1.89 Å beneath it as cut"]}, "method": {"name": "r²SCAN on a slab", "program": "dft", "known_error": "In our r²SCAN tests, work functions were 0.2 eV too low on average and up to 0.7 (37 faces of 16 crystals), and five elements' mean surface energies within 21% of measurement; compounds' are untested."}, "notes": ["The surface stress is rough: in our test on one face of a metal, it went from 0.8 to 1.9 N/m with the mesh and the thickness.", "The cut breaks 25.4 Hf–Ru (2.87 to 2.99 Å), 16.9 Hf–P (2.70 Å) and 8.5 Ru–P (2.46 Å) bonds per nm², for the two new faces together.", "The slab's two sides differ, so its energy and stress are their means, and any pair of numbers is in the order of the terminations.", "The slab is bare and stoichiometric. A learned potential (PET-OMat) chose its cut and starting positions, from which r²SCAN relaxed it, with its middle held. A reconstruction may have been missed, and no other thickness was tried.", "The values leave out spin–orbit coupling."], "caution": "The crystal's structure or ground state is in some doubt; see the notes after the results.", "structure": {"cell": {"a": 6.396, "c": 3.781}, "sites": [["Hf", "3f", 0.4166, 0, 0], ["Ru", "3g", 0.7536, 0, 0.5], ["P", "1a", 0, 0, 0], ["P", "2d", "1/3", "2/3", 0.5]], "relaxed_in": "r²SCAN", "starting_structure": "a calculated one from the Materials Project", "slab": {"atoms": 27, "thickness_A": 11.3, "surface_cell": {"a": 6.4, "b": 6.4, "gamma": 120.0}}}, "values": {"mean_surface_energy_J_per_m2": 2.49, "work_function_eV": [4.33, 4.88], "mean_tensile_surface_stress_averaged_over_directions_N_per_m": 0.9, "outer_atoms_move_out_from_slab_middle_A": [{"Hf": -0.12, "P": 0.14}, {"Ru": -0.21, "P": 0.08}]}, "ground_state": {"method": "r²SCAN", "program": "dft", "energy_above_hull_meV_per_atom": 14, "magnetic_order": "none"}, "notes_on_the_results": {"notes": ["The remaining notes are on the crystal's structure and ground state.", "The crystal lies 14 meV per atom above another structure of this formula, one built by analogy with a form of ZrRuP, in space group Pnma."]}, "run_times": {"this_property": ["The learned potential PET-OMat, first guess at the structure, which DFT may not use (9 atoms): 7 s on 4 vCPUs (Intel Xeon).", "The learned potential PET-OMat, screening and relaxations of candidate slabs, 3 runs (at most 112 atoms): from 30 s (1 face) to 5.5 min (11 faces) on 16 vCPUs (AMD EPYC), summing to 7.2 min.", "r²SCAN relaxation in a fixed cell, 4 runs (cell with vacuum): from 28 s (27 atoms, 36 k-points, 6 steps) to 2.4 min (54 atoms, 25 k-points, 6 steps) on 16 vCPUs (AMD EPYC), summing to 6.1 min.", "r²SCAN single point, 5 runs: from 32 s (27 atoms, 81 k-points, cell with vacuum) to 2.0 min (54 atoms, 64 k-points, cell with vacuum) on 16 vCPUs (AMD EPYC), summing to 5.7 min.", "r²SCAN single point, 3 runs (9 atoms): from 33 s (1,458 k-points) to 2.0 min (1,728 k-points) on 4 vCPUs (AMD EPYC), summing to 4.3 min.", "Together these used 5.4 vCPU-hours.", "These runs were for 4 cuts of its faces together."]}}